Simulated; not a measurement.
{"material": "amorphous Hf₈₂Y₁₀La₈ oxide", "nominal_atomic_percent": {"Hf": 28.18, "La": 2.75, "O": 65.64, "Y": 3.44}, "how_its_cells_were_made": "The learned potential PET-MAD-S 1.6 cooled 6 melts of about 99 atoms (starting temperature 4400 to 4500 K) at 97 to 300 K/ps, with its pressure corrected to DFT's, to 45% of their starting temperature, and then to 300 K in a few ps. VASP, in r²SCAN+rVV10 without spin, then relaxed each glass's atoms and volume at 0 K. Springs kept the hot anions from pairing. So fast a quench leaves more disorder than a real glass has, and the composition may really crystallise or unmix.", "cells": 6, "density": {"method": "The volume that VASP's r²SCAN+rVV10 gave after the learned potential's quench.", "known_error": "It was 4% from the measured density (root mean square) in 45 oxide glasses and dense films.", "g_per_cm3": 8.81}, "thermal_conductivity": {"method": "Calculated by the harmonic theory of Allen and Feldman, in r²SCAN+rVV10 without spin, by our plane-wave PAW DFT code. That relaxed each cell's atoms again at its volume, to 0.003 eV/Å, and found its force constants by perturbation theory, at 500 eV and Γ. They were interpolated to 4×4×4 wavevectors, with the long-ranged forces of the Born charges. A mode's diffusivity sums its couplings to the others by the heat flux, and we gave that sum's delta function a Gaussian's standard deviation of 1.1 meV, which is four spacings of the lower half of the modes. The modes have Bose–Einstein statistics, and the structure is frozen at every temperature. Anharmonicity, the long free paths of sound waves, any electrons' heat and a film's interfaces are left out.", "known_error": "It usually reads low, and it failed its check on films. For about 55 bulk oxide glasses at room temperature, it gave a median 0.8 of the measured value, and 0.65 to 1.1 for eight in ten. About a quarter of those were measured as diffusivities, which we multiplied by our own heat capacities. For 19 oxide and nitride films the median was 0.8 too, but that range was 0.5 to 1.6, and it predicted the changes between one laboratory's films no better than assuming none. In–Zn and In–Ga–Zn oxides read 0.45 to 0.75, and no oxide of Hf or Zr could be checked. Other temperatures are nearly unchecked, and the cold values can be much lower still, as Si₃N₄'s was at 100 K.", "numerical_tests": "In tests on three to fourteen oxide cells each, other k-points, a higher cutoff or HSE06 moved the value at 300 K by under 2%. Twice the atoms moved Al₂O₃'s by 2%, and SiO₂'s by −1 ± 8%. VASP's force constants, with our own sum, agreed within 3% in two cells.", "at_300_k_w_per_m_k": 0.834, "its_standard_error_over_the_cells": 0.03, "by_cell_at_300_k_w_per_m_k": {"1": 0.733, "2": 0.772, "3": 0.901, "4": 0.882, "5": 0.84, "6": 0.875}, "thermal_diffusivity_at_300_k_mm2_per_s": 0.334, "by_temperature_w_per_m_k": {"100 K": 0.416, "150 K": 0.571, "200 K": 0.688, "250 K": 0.773, "300 K": 0.834, "400 K": 0.909, "500 K": 0.95, "600 K": 0.975}}, "minimum_thermal_conductivity": {"method": "Cahill and Pohl's formula, for comparison, with the speeds of sound from Voigt's averages of VASP's r²SCAN+rVV10 elastic constants. For those a learned potential proposed how the ions follow a strain.", "known_error": "For about 75 oxides and nitrides, the value at 300 K was a median 1.0 times the measured one, and 0.7 to 1.6 for eight in ten. Such cells' Young's moduli average about a fifth under the measured ones, so the speeds are probably a tenth low.", "longitudinal_and_transverse_speeds_km_per_s": [4.74, 2.44], "at_300_k_w_per_m_k": 0.89, "at_high_temperature_w_per_m_k": 0.98}, "thermodynamics": {"method": "Our harmonic sums over the same r²SCAN+rVV10 modes of our DFT code, at constant volume.", "known_error": "They weren't checked against measurements. They leave out anharmonicity, expansion, the glass transition and the configurational entropy.", "heat_capacity_j_per_g_k": {"100 K": 0.122, "150 K": 0.18, "200 K": 0.225, "250 K": 0.259, "300 K": 0.283, "400 K": 0.314, "500 K": 0.331, "600 K": 0.341}, "vibrational_entropy_at_300_k_j_per_k_and_mole_of_atoms": 20.9, "zero_point_energy_mev_per_atom": 65.4}, "vibrations": {"method": "Our sums over the same harmonic r²SCAN+rVV10 modes and Allen–Feldman diffusivities of our DFT code, with the cells pooled. A participation ratio is 1 where all atoms share a mode's energy equally.", "known_error": "They weren't checked against measurements. In four cells of various glasses, VASP's wavenumbers agreed within about 5 cm⁻¹ (root mean square). So small a cell describes the lowest band poorly, and overstates a localised mode's participation ratio.", "columns": ["per cent of the modes", "their mean diffusivity in mm²/s", "per cent of the conductivity at 300 K", "their mean participation ratio at Γ", "per cent of the infrared intensity at Γ, by the Born charges of every cell"], "by_wavenumber_per_cm": {"0 to 50": [2.0, 0.769, 5.9, 0.18, 0.2], "50 to 100": [8.7, 0.456, 15.3, 0.24, 0.9], "100 to 150": [10.8, 0.391, 15.9, 0.27, 1.8], "150 to 200": [9.3, 0.336, 11.5, 0.32, 3.3], "200 to 250": [8.3, 0.245, 7.2, 0.35, 6.3], "250 to 300": [6.7, 0.249, 5.6, 0.34, 15.1], "300 to 350": [6.8, 0.3, 6.5, 0.33, 16.7], "350 to 400": [6.9, 0.318, 6.6, 0.34, 14.6], "400 to 450": [6.9, 0.327, 6.3, 0.33, 12.7], "450 to 500": [7.0, 0.304, 5.5, 0.32, 8.2], "500 to 550": [6.8, 0.292, 4.7, 0.31, 7.0], "550 to 600": [5.8, 0.288, 3.6, 0.29, 5.8], "600 to 650": [4.1, 0.258, 2.0, 0.26, 2.8], "650 to 700": [3.1, 0.295, 1.6, 0.28, 1.5], "700 to 750": [3.5, 0.226, 1.2, 0.23, 1.6], "750 to 800": [2.7, 0.127, 0.5, 0.13, 1.1], "800 to 850": [0.6, 0.041, 0.0, 0.05, 0.3], "850 to 900": [0.1, 0.033, 0.0, 0.03, 0.2]}}, "dielectric_response": {"method": "Perturbation theory in r²SCAN+rVV10 by our DFT code, on a shifted 2×2×2 mesh, with the ions' part from the harmonic modes at Γ. One soft mode can dominate that part in a cell, so these are medians over every cell.", "known_error": "These weren't themselves checked against measurements. In 356 oxide cells both constants were a median 2% above those of a method in VASP, whose static constant erred by about 25% against measured oxides. That one was 1.6 to 1.8 times too high for five of nine films with much La or Zr, and only 0.4 to 0.6 of the four highest measured constants, those of Nb₂O₅, SrTa₂O₆, LaLuO₃ and a bismuth borate.", "electronic_dielectric_constant": 4.34, "static_dielectric_constant": 19.9, "mean_born_charges_e": {"Hf": 4.95, "La": 4.32, "O": -2.51, "Y": 3.9}}, "notes_on_the_results": {"remarks": ["1 of the 6 melts showed Bragg peaks at first, and ended amorphous only when cooled again, faster."]}, "run_times": ["r²SCAN+rVV10 relaxation, perturbation theory with a field and Allen–Feldman sums in our DFT code, 6 runs (99 atoms): 793 to 971 s each on 16 vCPUs (AMD EPYC)."]}